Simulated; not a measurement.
{"formula": "C14H10Cl2N4", "space_group": "C2/c", "property": "orbital make-up of the electronic states", "method": {"name": "r²SCAN+rVV10, with Löwdin's projections of the states", "program": "our DFT code", "known_error": "In our tests on 61 crystals, our DFT code and VASP agreed within 0.05 eV on a centre and 1 point on a share nine times in ten, but another choice of orbitals often changes a share by 10 to 60% of itself, and typically moves a centre by 0.1 eV, or by 0.3 for an early metal's d and 0.7 for a metal's p."}, "notes": ["Our DFT code projects the states on free atoms' orbitals, made orthogonal by Löwdin's method, and our own script averages over energy, so counts and shares are approximate.", "A shell's centre is the mean energy of the middle 80% of its filled states, over all its element's atoms, and its marks are the means around their 10% and 90% points. Its count includes its share of the bonds, so a formally empty shell has one too.", "Energies are from the valence-band top, and states are counted down to −12 eV. A shell may have gaps between its marks, so its centre is a mean and needn't be a level. Weight in a distant band can pull a mark far out, and the centre too.", "The shares of the highest filled and the lowest empty state are means over any states that are degenerate with them. Those within 0.3 eV can differ, since a flatter band nearby can outweigh that state.", "The rest of the states lies in shells that aren't named, such as most elements' outer s, or in no orbital, as between the atoms.", "The remaining notes are on the crystal's structure and ground state.", "In a crystal of molecules, the gap in r²SCAN+rVV10 was typically 35 to 45% narrower than by G₀W₀ in our tests."], "caution": "Some of these results are doubtful; see the notes after them.", "structure": {"cell": {"a": 16.114, "b": 9.038, "c": 10.43, "beta": 123.24}, "sites": [["C", "8f", 0.0973, 0.0067, 0.3333], ["C", "8f", 0.0909, 0.4504, 0.9504], ["C", "8f", 0.1284, 0.4428, 0.3995], ["C", "8f", 0.1549, 0.355, 0.0687], ["C", "8f", 0.2042, 0.0223, 0.9103], ["C", "8f", 0.2299, 0.4309, 0.4677], ["C", "8f", 0.2435, 0.1305, 0.8624], ["H", "8f", 0.0116, 0.4383, 0.8967], ["H", "8f", 0.0768, 0.0291, 0.1219], ["H", "8f", 0.0794, 0.3676, 0.3074], ["H", "8f", 0.126, 0.2685, 0.1058], ["H", "8f", 0.2395, 0.1517, 0.5703], ["N", "8f", 0.0447, 0.0522, 0.1811], ["N", "8f", 0.0558, 0.0022, 0.4086], ["Cl", "8f", 0.1649, 0.2547, 0.7198]], "relaxed_in": "r²SCAN+rVV10", "starting_structure": "a measured one from the Crystallography Open Database"}, "values": {"filled_shells": {"C 2p": {"electrons_per_atom": 2.7, "centre_eV": -5.61, "lower_mark_eV": -10.2, "upper_mark_eV": -1.8}, "H 1s": {"electrons_per_atom": 0.6, "centre_eV": -6.76, "lower_mark_eV": -10.5, "upper_mark_eV": -4.2}, "N 2p": {"electrons_per_atom": 3.4, "centre_eV": -5.2, "lower_mark_eV": -9.7, "upper_mark_eV": -0.8}, "Cl 3p": {"electrons_per_atom": 5.0, "centre_eV": -4.05, "lower_mark_eV": -7.3, "upper_mark_eV": -2.1}}, "shares_within_0.3_eV_of_the_valence_band_top_percent": {"N 2p": 80, "C 2p": 13, "H 1s": 1, "the rest": 7}, "shares_within_0.3_eV_of_the_conduction_band_bottom_percent": {"C 2p": 69, "N 2p": 22, "Cl 3p": 2, "the rest": 7}, "shares_of_the_highest_filled_state_percent": {"N 2p": 77, "C 2p": 16, "the rest": 6}, "shares_of_the_lowest_empty_state_percent": {"C 2p": 65, "N 2p": 26, "H 1s": 1, "Cl 3p": 1, "the rest": 8}}, "ground_state": {"method": "r²SCAN+rVV10", "program": "our DFT code", "energy_above_hull_meV_per_atom": 366, "magnetic_order": "none"}, "notes_on_the_results": {"notes": ["What a shell has below the lowest energy that is counted, as in the 2s bands of N, O and F, is left out, so its count can be short. That limit may run through a band here, so the marks and centres of C 2p and H 1s may depend on it.", "The remaining notes are on the crystal's structure and ground state.", "Its volume ends 6% smaller than in the measured structure from which it began. The calculation leaves out thermal and zero-point expansion."]}, "run_times": {"this_property": ["Our DFT code, r²SCAN+rVV10 single point with density of states (60 atoms, 4×4×4 k-mesh, 8×8×8 k-mesh for the density of states): 2.2 min on 16 vCPUs (AMD EPYC)."]}}